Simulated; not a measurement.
{"formula": "Lu2FeAl4Ge2", "space_group": "I4/mmm", "property": "orbital make-up of the electronic states", "method": {"name": "r²SCAN, with Löwdin's projections of the states", "program": "our DFT code", "known_error": "In our tests on 61 crystals, our DFT code and VASP agreed within 0.05 eV on a centre and 1 point on a share nine times in ten, but another choice of orbitals often changes a share by 10 to 60% of itself, and typically moves a centre by 0.1 eV, or by 0.3 for an early metal's d and 0.7 for a metal's p."}, "notes": ["Our DFT code projects the states on free atoms' orbitals, made orthogonal by Löwdin's method, and our own script averages over energy, so counts and shares are approximate.", "A shell's centre is the mean energy of the middle 80% of its filled states, over all its element's atoms, and its marks are the means around their 10% and 90% points. Its count includes its share of the bonds, so a formally empty shell has one too.", "Energies are from the Fermi level, and states are counted down to −12 eV, or −17 for Lu 5d, Al 3p, Ge 4s and Ge 4p. A shell may have gaps between its marks, so its centre is a mean and needn't be a level. Weight in a distant band can pull a mark far out, and the centre too.", "Densities of states are of both spins, and are converged to about 5%, except beside narrow peaks and in dips. Those at the Fermi level are averaged over about 0.1 eV, so beside a steep edge they take in its tail.", "The rest of the states lies in shells that aren't named, such as most elements' outer s, or in no orbital, as between the atoms. Most metals' empty p shells aren't projected on, so their neighbours' counts and shares take in part of that weight.", "The d shell of Lu is wide enough to take in part of the neighbours' states, so its weight in the filled states and at the Fermi level can be too high.", "r²SCAN puts Lu's filled 4f levels too high, so their centre is too shallow.", "These states are calculated without spin–orbit coupling, which would split Lu 4f.", "The remaining notes are on the crystal's structure and ground state.", "r²SCAN can give a metal moments that are too large, or that the real one lacks, and can choose the wrong order."], "values": {"filled_shells": {"Lu 5d": {"electrons_per_atom": 2.4, "centre_eV": -2.84, "lower_mark_eV": -7.9, "upper_mark_eV": -0.5}, "Lu 4f": {"electrons_per_atom": 14.0, "centre_eV": -5.04, "lower_mark_eV": -5.1, "upper_mark_eV": -5.0}, "Fe 3d": {"electrons_per_atom": 7.2, "centre_eV": -1.71, "lower_mark_eV": -3.4, "upper_mark_eV": -0.7}, "Al 3p": {"electrons_per_atom": 2.1, "centre_eV": -3.87, "lower_mark_eV": -8.8, "upper_mark_eV": -1.0}, "Ge 4s": {"electrons_per_atom": 1.3, "centre_eV": -8.88, "lower_mark_eV": -10.6, "upper_mark_eV": -4.7}, "Ge 4p": {"electrons_per_atom": 3.0, "centre_eV": -3.04, "lower_mark_eV": -6.0, "upper_mark_eV": -1.0}}, "states_at_the_fermi_level_per_eV_per_atom": 0.37, "mean_states_per_eV_per_atom_in_ranges_from_the_fermi_level": {"−1.5 to 0 eV": 0.55, "−0.3 to 0 eV": 0.41, "0 to 0.3 eV": 0.26, "0 to 1.5 eV": 0.29}, "shares_at_the_fermi_level_percent": {"Lu 5d": 30, "Al 3p": 29, "Fe 3d": 22, "Ge 4p": 11, "Ge 4s": 1, "the rest": 8}, "states_at_the_fermi_level_per_eV_per_atom_of_its_element": {"Lu 5d": 0.51, "Lu 4f": 0.003, "Fe 3d": 0.72, "Al 3p": 0.24, "Ge 4s": 0.009, "Ge 4p": 0.18}}, "structure": {"cell": {"a": 4.075, "c": 19.256}, "sites": [["Lu", "4e", 0, 0, 0.1837], ["Fe", "2a", 0, 0, 0], ["Al", "8g", 0, 0.5, 0.0668], ["Ge", "4e", 0, 0, 0.333]], "relaxed_in": "r²SCAN", "starting_structure": "a calculated one, made by putting other elements into a structure from the Materials Project or the Crystallography Open Database and relaxing it with the learned potential PET-OMat"}, "ground_state": {"method": "r²SCAN", "program": "our DFT code", "energy_above_hull_meV_per_atom": 0, "magnetic_order": "antiferromagnetic"}, "notes_on_the_results": {"notes": ["Within 1.5 eV of the Fermi level the density of states, per eV and atom and averaged over about 0.1 eV, is highest (0.86) at −0.90 eV. Within 1.5 eV of the Fermi level it is lowest (0.23) at +0.20 eV."]}, "run_times": {"this_property": ["Our DFT code, r²SCAN single point with density of states (18 atoms, 294 k-points, 12×12×12 k-mesh for the density of states, spin-polarised): 4.2 min on 16 vCPUs (Intel Xeon)."]}}